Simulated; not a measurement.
{"formula": "Cr2(PO4)3", "space_group": "R-3", "property": "relaxed structure and formation energy", "method": {"name": "r²SCAN+U (U = 1 eV on Cr)", "program": "dft", "known_error": "On oxides and halides with a U in our tests, it missed measured formation enthalpies by 0.03 eV per atom and volumes by 1% on average. Its competing phases and elements may have used any of our builds. Put on one zero, their energies agreed within 0.13 meV per atom in nine of ten, but about one magnetic run in fifty ended in another state."}, "notes": ["The hull is built from a list of measured and predicted phases of these elements, in the same method. Most of those were relaxed by a learned potential and then loosely by DFT, which in a few left the potential's cell as it was.", "The energies of the metals with a U, and of O₂, F₂ and Cl₂, each have a shift that is fitted to measured formation enthalpies.", "A label such as Cr1 counts that element's sites, in the structure's order.", "The formation energy is relative to Cr's fitted energy, black P (measured enthalpies usually start from red P or else from white P, which lies higher) and O₂'s fitted energy.", "r²SCAN+U can choose the wrong magnetic order, or give one to a crystal that really has none."], "caution": "Some of these results are doubtful; see the notes after them.", "structure": {"cell": {"a": 8.202, "c": 21.506}, "sites": [["Cr", "6c", 0, 0, 0.1399], ["Cr", "6c", 0, 0, 0.3553], ["P", "18f", 0.0028, 0.2831, 0.7493], ["O", "18f", 0.0059, 0.8147, 0.1893], ["O", "18f", 0.015, 0.1887, 0.0888], ["O", "18f", 0.0764, 0.2113, 0.6969], ["O", "18f", 0.0795, 0.2193, 0.4032]], "relaxed_in": "r²SCAN+U (U = 1 eV on Cr)", "before_relaxation": {"source": "a calculated one from the Materials Project", "space_group": "P-1", "cell": {"a": 8.359, "b": 8.363, "c": 8.685, "alpha": 118.05, "beta": 90.04, "gamma": 119.84}, "sites": [["Cr", "2i", 0.1468, 0.2871, 0.4347], ["Cr", "2i", 0.3525, 0.7179, 0.0786], ["P", "2i", 0.0304, 0.4945, 0.2465], ["P", "2i", 0.2527, 0.2198, 0.7486], ["P", "2i", 0.4688, 0.2172, 0.2574], ["O", "2i", 0.0103, 0.334, 0.2978], ["O", "2i", 0.0109, 0.3417, 0.6138], ["O", "2i", 0.0464, 0.0234, 0.6953], ["O", "2i", 0.1138, 0.6419, 0.9463], ["O", "2i", 0.2371, 0.6301, 0.2411], ["O", "2i", 0.2873, 0.2694, 0.5955], ["O", "2i", 0.2884, 0.4218, 0.926], ["O", "2i", 0.2989, 0.2461, 0.2707], ["O", "2i", 0.3547, 0.6012, 0.5697], ["O", "2i", 0.3992, 0.17, 0.7785], ["O", "2i", 0.4, 0.9997, 0.2416], ["O", "2i", 0.4807, 0.795, 0.9157]]}}, "values": {"formation_energy_eV_per_atom": -2.161, "energy_above_hull_meV_per_atom": 77, "band_gap_eV": 0.0, "states_at_fermi_level_per_eV_per_atom": 0.26, "unenhanced_sommerfeld_coefficient_mJ_per_K2_per_mol_of_atoms": 0.62, "density_g_per_cm3": 3.09, "volume_Å3_per_atom": 12.29, "magnetic_order": "ferromagnetic", "kind_of_order_is_decided_in_this_method": true, "net_moment_μB_per_formula_unit": 3.0, "dimensions_of_bonding": 3, "is_polar": false, "nearest_neighbours_Å": {"P–O": 1.53, "Cr–O": 1.85}, "neighbours": {"Cr1 and Cr2": "6 O at 1.85 to 1.89 Å [CrO₆ octahedron, angles 87 to 94°]", "P": "4 O at 1.53 Å", "O1, O2, O3 and O4": "1 P at 1.53 Å and 1 Cr at 1.85 to 1.89 Å (P–O–Cr 141 to 154°)"}, "lowest_mixture_of_other_formulas": [{"formula": "Cr2P4O13", "space_group": "P2_1/c", "share_of_atoms": 0.559, "formation_energy_eV_per_atom": -2.445, "structure_is_from": "the Materials Project"}, {"formula": "CrPO4", "space_group": "Imma", "share_of_atoms": 0.353, "formation_energy_eV_per_atom": -2.47, "structure_is_from": "the Materials Project"}, {"formula": "O2", "share_of_atoms": 0.088}], "energy_above_that_mixture_meV_per_atom": 77}, "notes_on_the_results": {"notes": ["DFT reaches this structure both by itself and after a learned potential has taken the relaxation's first steps. No distortion of lower symmetry was looked for, except any that an order of spins or orbitals brings, so the crystal may be unstable against one.", "The states at the Fermi level are averaged over about 0.1 eV. Its bands overlap so little that this average may be what gives it most of them, so they and the Sommerfeld coefficient are only rough.", "The crystal's relaxation began in space group P-1 with 34 atoms in the primitive cell, and ended within 0.03 Å of the higher symmetry of space group R-3.", "Through its 6 O, each Cr shares corners with 6 P. Through its 4 O, P shares corners with 4 Cr.", "Another structure of this formula, one from the Materials Project in space group R-3c, lies 4 meV per atom above the crystal, which counts as a tie, and its volume is about 2% larger.", "Occupations of the d shells' natural orbitals, out of 1 for each spin, with U = 1 eV on Cr: Cr2, majority 0.89 × 2, 0.53, 0.36 × 2 and minority 0.30 × 2, 0.18, 0.14 × 2; Cr1, majority 0.90, 0.68 × 2, 0.37 × 2 and minority 0.31 × 2, 0.18 × 2, 0.16.", "The electrons with a U may settle in several states, and this is the lowest that a search found in this cell.", "It has no gap, as the valence and conduction bands overlap, by at least 0.05 eV.", "The crystal comes out as a metal with its U, which suits insulators: a U favours moments, and an order of charges or orbitals that would open a gap can be missed."]}, "run_times": {"relaxation_and_ground_state": ["The learned potential PET-OMat, first guess at the structure, which DFT may not use (34 atoms): 16 s on 4 vCPUs (AMD EPYC).", "r²SCAN+U single point, 44 runs: from 9 s (34 atoms, 3×3×3 k-mesh, spin-polarised, light settings) to 71 s (34 atoms, 48 k-points, spin-polarised, light settings) on 16 vCPUs, summing to 23 min.", "r²SCAN+U search for the lowest filling of the orbitals, 3 runs (34 atoms, 8 k-points, spin-polarised, light settings): 59 s to 6.3 min each on 4 vCPUs (Intel Xeon), summing to 9.7 min.", "r²SCAN+U relaxation, 7 runs (34 atoms, spin-polarised): from 57 s (48 k-points, 7 steps) to 12 min (48 k-points, 29 steps) on 16 vCPUs (Intel Xeon), summing to 34 min.", "r²SCAN+U single point with band energies, 5 runs (34 atoms, 6×6×6 k-mesh, spin-polarised): from 88 s (bands at 135 k-points) to 2.3 min (bands at 260 k-points) on 16 vCPUs, summing to 9.3 min.", "Together these used 18 vCPU-hours."]}}